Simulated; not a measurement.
{"formula": "ZrPt3", "space_group": "P6_3/mmc", "property": "surface energy and work function", "of": {"face": "(1 0 -1 1)", "terminations": ["half a plane of Pt, with ZrPt3 at 0.35 Å beneath it as cut", "half a plane of Pt, with ZrPt at 1.45 Å beneath it as cut"]}, "method": {"name": "r²SCAN on a slab", "program": "dft", "known_error": "In our r²SCAN tests, work functions were 0.2 eV too low on average and up to 0.7 (37 faces of 16 crystals), and five elements' mean surface energies within 21% of measurement; compounds' are untested."}, "notes": ["The surface stress is rough: in our test on one face of a metal, it went from 0.8 to 1.9 N/m with the mesh and the thickness.", "The cut leaves half of one plane on each side, and a face that ends in a whole plane can have very different values.", "The cut breaks 26.7 Pt–Pt (2.78 to 2.90 Å) and 23.4 Zr–Pt (2.84 to 2.87 Å) bonds per nm², for the two new faces together.", "The slab's two sides differ, so its energy and stress are their means, and any pair of numbers is in the order of the terminations.", "The slab is bare and stoichiometric. A learned potential (PET-OMat) chose its cut and starting positions, from which r²SCAN relaxed it, with its middle held. A reconstruction may have been missed, and no other thickness was tried.", "The values leave out spin–orbit coupling."], "values": {"mean_surface_energy_J_per_m2": 2.24, "work_function_eV": [4.79, 4.72], "mean_tensile_surface_stress_averaged_over_directions_N_per_m": 2.7, "outer_atoms_move_out_from_slab_middle_A": [{"Pt": -0.09}, {"Pt": -0.25}]}, "structure": {"cell": {"a": 5.688, "c": 9.296}, "sites": [["Zr", "2a", 0, 0, 0], ["Zr", "2c", "1/3", "2/3", 0.25], ["Pt", "6g", 0.5, 0, 0], ["Pt", "6h", 0.8298, 0.6596, 0.25]], "relaxed_in": "r²SCAN", "starting_structure": "a calculated one from the Materials Project", "slab": {"atoms": 96, "thickness_A": 13.1, "surface_cell": {"a": 5.69, "b": 21.04, "gamma": 90.0}}}, "ground_state": {"method": "r²SCAN", "program": "dft", "energy_above_hull_meV_per_atom": 0, "magnetic_order": "none"}, "notes_on_the_results": {"notes": ["Another cut of this face gives 2.21 J/m², as the mean of its two sides."]}, "run_times": {"this_property": ["The learned potential PET-OMat, first guess at the structure, which DFT may not use (16 atoms): 5 s on 4 vCPUs (AMD EPYC).", "The learned potential PET-OMat, screening and relaxations of candidate slabs, 3 runs (at most 112 atoms): from 48 s (1 face) to 85 s (13 faces) on 16 vCPUs, summing to 3.1 min.", "r²SCAN relaxation in a fixed cell, 4 runs (cell with vacuum): from 44 s (32 atoms, 49 k-points, 6 steps) to 12 min (96 atoms, 14 k-points, 6 steps) on 16 vCPUs (Intel Xeon), summing to 18 min.", "r²SCAN single point, 8 runs: from 17 s (16 atoms, 700 k-points) to 5.3 min (96 atoms, 30 k-points, cell with vacuum) on 16 vCPUs (Intel Xeon), summing to 17 min.", "Together these used 10 vCPU-hours.", "These runs were for 4 cuts of its faces together."]}}